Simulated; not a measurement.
{"formula": "CaAl4Si2O11", "space_group": "Cc", "property": "refractive index and optical absorption", "method": {"name": "r²SCAN by independent particles, moved to HSE06's gap, without excitons, local fields, phonons or spin–orbit coupling", "program": "dft", "known_error": "In our tests on 54 crystals with direct gaps over 1.2 eV, it missed the refractive index measured below the gap by 3% on average, while Abbe numbers were about a quarter too high, and absorption near the edge was often only half the measured."}, "notes": ["The onsets share the error of HSE06's gap. In our tests on 19 crystals other than halides to which it gave over 6 eV, HSE06 missed the measured gap, mostly an edge of absorption, by 0.65 eV on average, and was usually too narrow.", "The remaining notes are on the crystal's structure and ground state.", "The gap in r²SCAN is typically 20 to 30% too narrow, by our tests."], "values": {"refractive_index_at_long_wavelengths": 1.74, "electronic_permittivity": 3.02, "refractive_index_at_589_nm": 1.75, "refractive_index_at_589_nm_by_polarisation": {"at 3° from c": 1.74, "nearly perpendicular to the bc plane": 1.76, "along b": 1.76}, "birefringence_at_long_wavelengths": 0.022, "birefringence_at_589_nm": 0.022, "abbe_number": 81, "onset_of_direct_absorption_at_1_per_μm_eV": 7.71, "onset_above_band_gap_eV": 0.35, "onset_of_direct_absorption_at_10_per_μm_eV": 8.0, "direct_absorption_at_589_nm_per_μm": 0, "efficiency_of_an_ideal_solar_cell_0.5_μm_thick_by_direct_absorption_percent": 0.0}, "structure": {"cell": {"a": 5.425, "b": 9.386, "c": 12.691, "beta": 90.18}, "sites": [["Ca", "4a", 0.0002, 0.1662, 0.0004], ["Al", "4a", 0.0007, 0.1673, 0.5258], ["Al", "4a", 0.0083, 0.497, 0.1092], ["Al", "4a", 0.2544, 0.251, 0.7572], ["Al", "4a", 0.4956, 0.0026, 0.4045], ["Si", "4a", 0.0026, 0.0019, 0.2575], ["Si", "4a", 0.249, 0.2483, 0.2574], ["O", "4a", 0.0024, 0.3494, 0.5072], ["O", "4a", 0.0116, 0.1634, 0.3317], ["O", "4a", 0.0164, 0.3229, 0.1785], ["O", "4a", 0.2292, 0.4225, 0.0031], ["O", "4a", 0.2302, 0.0822, 0.8346], ["O", "4a", 0.24, 0.087, 0.1802], ["O", "4a", 0.2665, 0.4116, 0.3323], ["O", "4a", 0.2741, 0.4191, 0.6779], ["O", "4a", 0.2751, 0.0779, 0.5106], ["O", "4a", 0.489, 0.1769, 0.3339], ["O", "4a", 0.4948, 0.3352, 0.178]], "relaxed_in": "r²SCAN", "starting_structure": "a calculated one from the Alexandria database"}, "ground_state": {"method": "r²SCAN", "program": "dft", "energy_above_hull_meV_per_atom": 77, "magnetic_order": "none"}, "notes_on_the_results": {"notes": ["Every transition is moved up by 0.99 eV, which makes the least direct gap 7.49 eV, as in HSE06. The band gap in HSE06 is 7.36 eV, and without phonons nothing is absorbed between the two.", "The transition across r²SCAN's least direct gap, at Γ, is forbidden or nearly so: its Kane energy 2|p|²/m is under 0.01 eV. The first transition at that point whose mean Kane energy is 1 eV or more lies 0.17 eV higher.", "Some polarisation reaches 1 per μm at 7.66 eV, and at 7.86 eV all of them do, a spread of 0.20 eV. The first polarisation lies at 11° from c and the last along b, 90° apart.", "Up to 14 eV, the mean ε₂, smoothed by 0.1 eV, has a peak of 2.8 at 9.2 eV."]}, "run_times": {"this_property": ["HSE06 single point with band energies (36 atoms, 24 k-points, bands at 2 k-points): 42 s on 16 vCPUs (Intel Xeon).", "r²SCAN single point with independent-particle optics (36 atoms, 50 k-points, 193 bands, k·p interpolation between the k-points): 58 s on 16 vCPUs (Intel Xeon).", "r²SCAN single point with independent-particle optics (36 atoms, 50 k-points, 1 k-point for the optics, 71 empty bands): 22 s on 16 vCPUs (Intel Xeon).", "Together these used 33 vCPU-minutes."]}}